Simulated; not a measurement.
{"formula": "Na2Ti3O7", "space_group": "P2_1/m", "property": "band gap under pressure", "method": {"name": "r²SCAN, from cells of slightly less and more volume with the shape and atoms relaxed, at 0 K", "program": "dft", "known_error": "In our tests of r²SCAN on nine mostly stiff crystals without moments, the gap's dE/d ln V was on average 1.0 eV from the measured one and its dE/dP 7 meV per GPa, though a soft crystal's error per GPa can be many times that."}, "notes": ["The remaining notes are on the crystal's structure and ground state.", "In a wide-gap oxide of Ti, V, Nb, Ta, Mo or W, the gap in r²SCAN is typically 0 to 15% below the measured edge of absorption, by our tests."], "structure": {"cell": {"a": 8.553, "b": 3.785, "c": 9.135, "beta": 101.77}, "sites": [["Na", "2e", -0.001, 0.25, 0.1583], ["Na", "2e", 0.1818, 0.25, 0.5872], ["Ti", "2e", 0.5309, 0.25, 0.28], ["Ti", "2e", 0.6474, 0.25, 0.9851], ["Ti", "2e", 0.7496, 0.25, 0.676], ["O", "2e", 0.3034, 0.25, 0.3169], ["O", "2e", 0.415, 0.25, 0.0436], ["O", "2e", 0.5152, 0.25, 0.7534], ["O", "2e", 0.6497, 0.25, 0.4625], ["O", "2e", 0.7188, 0.25, 0.1878], ["O", "2e", 0.8255, 0.25, 0.909], ["O", "2e", 0.9446, 0.25, 0.6536]], "relaxed_in": "r²SCAN", "starting_structure": "a measured one from the Crystallography Open Database"}, "values": {"gap_slope_with_pressure_meV_per_GPa": 17.9, "gap_slope_with_log_volume_eV": -1.81, "least_direct_gap_slope_with_log_volume_eV": -1.73, "hydrostatic_bulk_modulus_GPa": 101}, "ground_state": {"method": "r²SCAN", "program": "dft", "energy_above_hull_meV_per_atom": 8, "band_gap_eV": 3.57, "magnetic_order": "none"}, "notes_on_the_results": {"notes": ["With 2% less and more volume (steps of 0.02 in ln V), and the shape and atoms relaxed, the pressure changes by +2.10 and −1.93 GPa, which is a bulk modulus of 101 GPa. Each 1% of volume changes a by 0.52%, b by 0.15% and c by 0.33%, and the angles too.", "The r²SCAN gap changes by +36 meV when squeezed and by −37 meV when stretched, so dE/d ln V is −1.81 eV and dE/dP is 17.9 meV per GPa.", "The least direct gap changes by +35 meV when squeezed and by −35 meV when stretched, so its dE/d ln V is −1.73 eV and its dE/dP is 17.2 meV per GPa."]}, "run_times": {"this_property": ["r²SCAN relaxation in a fixed cell, 7 runs (24 atoms, 150 k-points): from 18 s (4 steps) to 56 s (7 steps) on 16 vCPUs (AMD EPYC), summing to 3.6 min.", "r²SCAN single point with band energies, 3 runs (24 atoms, 36 k-points, bands at 46 k-points): 8 to 10 s each on 16 vCPUs (AMD EPYC), summing to 26 s.", "Together these used 65 vCPU-minutes."]}}